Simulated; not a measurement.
{"formula": "Ca2SnGe2", "space_group": "P4/mbm", "property": "electron–phonon coupling and superconductivity", "method": {"name": "Harmonic phonons and their coupling to the electrons by linear response in PBEsol, with spin–orbit coupling, and then the isotropic Eliashberg equations, with an assumed μ* of 0.13, the conventional value (arXiv:cond-mat/9604124), which we take at the phonons' root mean square energy", "program": "dft", "known_error": "In our tests on 11 heavy superconductors it gave 0.4 to 3.4 times the measured transition temperatures, and typically 0.8 times."}, "notes": ["The mesh of phonons stands for a supercell 14 Å wide. The electrons' smearing of 0.4 eV, with which the phonons were calculated, can hide a weak charge-density wave. For the sums over the Fermi surface, the phonons and their coupling were interpolated onto a much denser mesh.", "Our own script gets the gap at 0 K, which is Δ and not 2Δ, from the isotropic transition by Mitrović's fit, the coherence length from that gap, and the penetration depth from λ and the plasma energy, as means over directions for a crystal without defects.", "It's in PBEsol since we don't run r²SCAN's linear response with spin–orbit coupling."], "caution": "Some of these results are doubtful; see the notes after them.", "structure": {"cell": {"a": 7.414, "c": 4.457}, "sites": [["Ca", "4g", 0.1773, 0.6773, 0], ["Sn", "2b", 0, 0, 0.5], ["Ge", "4h", 0.381, 0.881, 0.5]], "relaxed_in": "r²SCAN", "starting_structure": "a calculated one from the Materials Project"}, "values": {"electron_phonon_coupling_lambda": 0.49, "lambda_by_the_element_that_moves": {"Ca": 0.13, "Sn": 0.15, "Ge": 0.2}, "three_lowest_branches_share_of_lambda_percent": 18, "most_strongly_coupled_share_of_the_zone_that_gives_half_of_lambda_percent": 45, "superconducting_temperature_K": 0.78, "superconducting_temperature_at_other_mu_star_K": {"0.10": 1.4, "0.16": 0.38}, "superconducting_temperature_anisotropic_K": 0.84, "superconducting_temperature_by_mcmillans_formula_K": 0.9, "superconducting_temperature_by_allen_and_dynes_formula_K": 0.92, "superconducting_gap_meV": 0.12, "london_penetration_depth_nm": 58, "coherence_length_nm": 740, "sommerfeld_coefficient_with_phonon_enhancement_mJ_per_K2_per_mol_of_formula_units": 6.8, "states_of_both_spins_at_fermi_level_per_eV_per_atom": 0.39, "plasma_energy_eV": 4.1, "root_mean_square_fermi_speed_1e6_m_per_s": 0.63, "coupling_weighted_logarithmic_mean_phonon_energy_meV": 12, "coupling_weighted_root_mean_square_phonon_energy_meV": 15, "lambda_times_mean_square_phonon_energy_meV2": 100, "phonon_energy_below_which_half_of_lambda_lies_meV": 13, "highest_phonon_energy_meV": 29}, "ground_state": {"method": "r²SCAN", "program": "dft", "energy_above_hull_meV_per_atom": 19, "magnetic_order": "none"}, "notes_on_the_results": {"notes": ["The values aren't for the structure given, but for the one to which it relaxes again in PBEsol without spin–orbit coupling, where its volume is 2.7% smaller.", "The anisotropic transition temperature is from equations that let the gap vary over the Fermi surface, and follow the density of states away from the Fermi level. At a quarter of that temperature, the middle 90% of the states at the Fermi level have gaps of 0.094 to 0.149 meV, a spread of 44% of their mean. With a transition under 1 K, that spread is unsure, and isn't among the values.", "With an eighth of the points on the mesh for the Fermi surface, λ comes out 2% lower, and the transition within 0.1 K. The full mesh's density of states is within 3% of the converged one. The phonons' own mesh wasn't refined. At q = (0.5, 0, 0) and q = (0.5, 0, 0.5) in the reciprocal axes of the cell that is given, where a distortion would double the primitive cell, the phonons are merely interpolated, so an instability there could be missed."]}, "run_times": {"this_property": ["PBEsol single point, 2 runs (10 atoms): 5 s (45 k-points) and 12 s (350 k-points) on 4 vCPUs (AMD EPYC).", "PBEsol relaxation (10 atoms, 160 k-points, 5 steps): 14 s on 4 vCPUs (AMD EPYC).", "PBEsol+SOC DFPT electron–phonon coupling with its ground state, Boltzmann resistivity and Eliashberg equations (10 atoms, 64 k-points, 8-point q-mesh, 1,728-point fine k- and q-mesh): 1.9 h on 60 vCPUs (Intel Xeon).", "Together these used 112 vCPU-hours."]}}